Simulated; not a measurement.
{"formula": "HoIr2", "space_group": "Fd-3m", "property": "relaxed structure and ground state", "method": {"name": "LDA", "program": "our DFT code", "in_general": "The crystal is relaxed with density functional theory in our DFT code, a plane-wave PAW code, using LDA, the local density approximation, with spin. DFT starts from a learned potential's guess (PET-MAD or PET-OMat) where that lies near the starting structure, and from the starting structure too where the guess goes far. A few collinear magnetic orders are tried wherever a moment survives, and the relaxation keeps the starting symmetry unless such an order lowers it. All this is at 0 K, for perfectly ordered crystals, without zero-point energy, spin–orbit coupling, a Hubbard U or long-range dispersion forces.", "caveats": ["Holding 4f in the core can leave false steps in formation energy against La and Lu, which keep it in the valence. We haven't measured them in LDA. A frozen 4f shell overstates the lanthanides' contraction. In our r²SCAN tests against measured cells, insulators' volumes were typically 2% too large with Pr or Nd and 1 to 2% too small with Dy to Tm, against 0.5% too large with Y, La or Lu.", "Its PAW files were made for PBE, and in tests two programs' LDA formation energies typically differed by 0.01 eV per atom, and by 0.02 in oxides.", "Our PAW files hold the 4f electrons of Ho in the core, as those of a trivalent ion, so its 4f moments and levels are left out unless a method treats that shell by name."]}, "notes": ["Ho is calculated as trivalent, with its 4f electrons held in the core, so their moment and levels are left out. Its PAW file is pslibrary's, regenerated by Quantum ESPRESSO 7.5's atomic code with an added f projector that was set by agreement with VASP.", "Holding 4f in the core can leave false steps in formation energy against La and Lu, which keep it in the valence. We haven't measured them in LDA. A frozen 4f shell overstates the lanthanides' contraction. In our r²SCAN tests against measured cells, insulators' volumes were typically 2% too large with Pr or Nd and 1 to 2% too small with Dy to Tm, against 0.5% too large with Y, La or Lu."], "values": {"volume_Å3_per_atom": 16.98, "density_g_per_cm3": 17.9, "formation_energy_eV_per_atom": -0.833, "band_gap_eV": 0.0, "magnetic_order_without_4f_moments": "none"}, "structure": {"origin_choice": 2, "cell": {"a": 7.415}, "sites": [["Ho", "8a", 0.125, 0.125, 0.125], ["Ir", "16d", 0.5, 0.5, 0.5]], "relaxed_in": "LDA", "starting_structure": "a measured one from the Crystallography Open Database", "before_relaxation": {"space_group": "Fd-3m", "origin_choice": 2, "cell": {"a": 7.503}, "sites": [["Ho", "8a", 0.125, 0.125, 0.125], ["Ir", "16d", 0.5, 0.5, 0.5]]}}, "measured": ["Measured at an unlisted temperature: a = 7.503 Å (Felcher and Koehler, Physical Review 131, 1518, 1963; COD 1523599). The relaxed volume is 3.5% smaller."], "notes_on_the_results": {"notes": ["Relaxed HoIr₂: space group Fd-3m, 6 atoms in the primitive cell, 16.98 Å³ per atom, 17.90 g/cm³", "Neighbours: Ho has 12 Ir at 3.07 Å and 4 Ho at 3.21 Å. Ir has 6 Ir at 2.62 Å and 6 Ho at 3.07 Å [icosahedron].", "Formation energy: −0.833 eV per atom, from hcp Ho (space group P6_3/mmc) and fcc Ir (space group Fm-3m).", "Magnetism: no moments. No lower state came from starting with parallel spins. Ho's 4f moment is left out, since its 4f electrons are held in the core.", "Band gap (LDA): none, so it is a metal. The density of states at the Fermi level, averaged over about 0.1 eV, is 0.52 per eV per atom."]}, "run_times": {"this_calculation": ["Our DFT code, LDA single point, 5 runs (6 atoms): from 4 s (7×7×7 k-mesh, light settings) to 9 s (7×7×7 k-mesh, spin-polarised, light settings) on 4 vCPUs (Intel Xeon), summing to 30 s.", "Our DFT code, LDA relaxation (6 atoms, 7×7×7 k-mesh, 4 steps): 15 s on 4 vCPUs (Intel Xeon).", "Our DFT code, LDA single point with band energies (6 atoms, 432 k-points, bands at 83 k-points): 8 s on 4 vCPUs (Intel Xeon).", "Together these used 3.5 vCPU-minutes."]}}